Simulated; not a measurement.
{"formula": "AgZn7Al4", "space_group": "P-3m1", "property": "electric field gradients and quadrupole couplings", "method": {"name": "r²SCAN", "program": "dft", "known_error": "In our tests on 74 crystals, 83 quadrupole couplings of various elements lay typically 10% from the measured ones, and within 25% four times in five, though small ones can be far off."}, "notes": ["The gradients are for atoms at rest. Vzz is the tensor's principal value of largest size. A coupling is the size of eQVzz/h, for the isotope's tabulated quadrupole moment Q (Stone, IAEA, INDC(NDS)-0833, 2021). A site's number counts its element's sites in the structure's order.", "At Ag, Zn1, Zn2, Zn3 and Zn4, a coarser mesh of k-points may change the gradient by up to a quarter, or by 0.04 × 10²¹ V/m² where it is small."], "caution": "Some of these results are doubtful; see the notes after them.", "structure": {"cell": {"a": 2.857, "c": 25.806}, "sites": [["Ag", "1a", 0, 0, 0], ["Zn", "1b", 0, 0, 0.5], ["Zn", "2c", 0, 0, 0.252], ["Zn", "2d", "1/3", "2/3", 0.0851], ["Zn", "2d", "1/3", "2/3", 0.3325], ["Al", "2d", "1/3", "2/3", 0.5838], ["Al", "2d", "1/3", "2/3", 0.8316]], "relaxed_in": "r²SCAN", "starting_structure": "a calculated one from the Alexandria database"}, "values": {"sites": {"Ag": {"Vzz_1e21_V_per_m2": 2.31, "asymmetry": 0.0}, "Zn1": {"Vzz_1e21_V_per_m2": -3.31, "asymmetry": 0.0, "isotope": "67Zn", "quadrupole_coupling_size_MHz": 9.76, "highest_NQR_line_MHz": 2.93}, "Zn2": {"Vzz_1e21_V_per_m2": -3.02, "asymmetry": 0.0, "isotope": "67Zn", "quadrupole_coupling_size_MHz": 8.92, "highest_NQR_line_MHz": 2.68}, "Zn3": {"Vzz_1e21_V_per_m2": -2.98, "asymmetry": 0.0, "isotope": "67Zn", "quadrupole_coupling_size_MHz": 8.79, "highest_NQR_line_MHz": 2.64}, "Zn4": {"Vzz_1e21_V_per_m2": -2.83, "asymmetry": 0.0, "isotope": "67Zn", "quadrupole_coupling_size_MHz": 8.36, "highest_NQR_line_MHz": 2.51}, "Al1": {"Vzz_1e21_V_per_m2": -0.32, "asymmetry": 0.0, "Vzz_axis": "along c", "isotope": "27Al", "quadrupole_coupling_size_MHz": 1.15, "highest_NQR_line_MHz": 0.344}, "Al2": {"Vzz_1e21_V_per_m2": -0.42, "asymmetry": 0.0, "Vzz_axis": "along c", "isotope": "27Al", "quadrupole_coupling_size_MHz": 1.47, "highest_NQR_line_MHz": 0.442}}}, "ground_state": {"method": "r²SCAN", "program": "dft", "energy_above_hull_meV_per_atom": 33, "magnetic_order": "none"}, "notes_on_the_results": {"notes": ["At Al1, a coarser mesh of k-points changes the gradient by 5%.", "At Al2, a coarser mesh of k-points changes the gradient by 8%.", "By Löwdin's projections, Al1's p orbital along the axis of Vzz holds 1.11 electrons, and the two across it 0.78 each on average; Al2's p orbital along the axis of Vzz holds 1.13 electrons, and the two across it 0.78 each on average. These counts move charge from anions to cations, so they compare only between sites with like neighbours, and to about 0.03 electron. In our tests such counts followed large changes of a gradient, but not always those of about 10%."]}, "run_times": {"this_property": ["r²SCAN single point with electric field gradients (12 atoms, 1,152 k-points): 13 s on 16 vCPUs (AMD EPYC).", "r²SCAN single point with electric field gradients (12 atoms, 578 k-points): 16 s on 4 vCPUs (AMD EPYC).", "r²SCAN single point (12 atoms, 648 k-points): 24 s on 4 vCPUs (AMD EPYC).", "Together these used 6.1 vCPU-minutes."]}}